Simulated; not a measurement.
{"formula": "C13H9CoNO5", "space_group": "C2/c", "property": "band gap and magnetic moments under pressure", "method": {"name": "r²SCAN+rVV10, from cells of slightly less and more volume with the shape and atoms relaxed, at 0 K", "program": "dft", "known_error": "In our tests of r²SCAN on nine mostly stiff crystals without moments, the gap's dE/d ln V was on average 1.0 eV from the measured one and its dE/dP 7 meV per GPa, though a soft crystal's error per GPa can be many times that, and those tests say nothing of a magnet's slopes."}, "notes": ["The remaining notes are on the crystal's structure and ground state.", "Without a U, the gap in r²SCAN+rVV10 of a compound with moments on an open d shell can be several times too narrow.", "r²SCAN+rVV10 can choose the wrong magnetic order, or give one to a crystal that really has none."], "caution": "The crystal's structure or ground state is in some doubt; see the notes after the results.", "structure": {"cell": {"a": 19.941, "b": 9.177, "c": 6.992, "beta": 106.45}, "sites": [["N", "4e", 0, 0.2593, 0.25], ["H", "4e", 0, 0.6755, 0.25], ["H", "8f", 0.1125, 0.464, 0.8439], ["H", "8f", 0.1068, 0.2604, 0.3365], ["H", "8f", 0.1851, 0.1355, 0.2142], ["H", "8f", 0.1929, 0.2741, 0.638], ["Co", "4a", 0, 0, 0], ["C", "4e", 0, 0.5576, 0.25], ["C", "8f", 0.0617, 0.3304, 0.3003], ["C", "8f", 0.0625, 0.4805, 0.302], ["C", "8f", 0.1073, 0.1513, 0.8332], ["C", "8f", 0.1814, 0.2014, 0.918], ["C", "8f", 0.2137, 0.1875, 0.1224], ["C", "8f", 0.2183, 0.2637, 0.7963], ["O", "4e", 0, 0.1143, 0.25], ["O", "8f", 0.071, 0.143, 0.954], ["O", "8f", 0.0865, 0.1249, 0.6488]], "relaxed_in": "r²SCAN+rVV10", "starting_structure": "a measured one from the Crystallography Open Database"}, "values": {"gap_slope_with_pressure_meV_per_GPa": -72.2, "gap_slope_with_log_volume_eV": 1.63, "least_direct_gap_slope_with_log_volume_eV": 1.62, "log_moment_slope_with_log_volume": -0.01, "hydrostatic_bulk_modulus_GPa": 22.6}, "ground_state": {"method": "r²SCAN+rVV10", "program": "dft", "energy_above_hull_meV_per_atom": 252, "band_gap_eV": 1.22, "magnetic_order": "ferromagnetic", "kind_of_order_is_decided_in_this_method": false}, "notes_on_the_results": {"notes": ["With 2% less and more volume (steps of 0.02 in ln V), and the shape and atoms relaxed, in the same magnetic order, the pressure changes by +0.49 and −0.42 GPa, which is a bulk modulus of 22.6 GPa. Each 1% of volume changes a by 0.36%, b by 0.34% and c by 0.54%, and the angles too.", "The r²SCAN+rVV10 gap changes by −30 meV when squeezed and by +36 meV when stretched, so dE/d ln V is 1.63 eV and dE/dP is −72.2 meV per GPa.", "The least direct gap changes by −30 meV when squeezed and by +35 meV when stretched, so its dE/d ln V is 1.62 eV and its dE/dP is −71.4 meV per GPa.", "The integral of the spin density's size, which is 0.11 μB per atom, changes by +0.02% when squeezed and by −0.02% when stretched, so d ln m/d ln V is −0.01. The net moment doesn't change.", "The remaining notes are on the crystal's structure and ground state.", "The crystal's relaxation moved far from the starting structure.", "The magnetic order is undecided, since the lowest states are too close to rank with confidence."]}, "run_times": {"this_property": ["r²SCAN+rVV10 relaxation in a fixed cell, 9 runs (58 atoms, 64 k-points, spin-polarised): from 86 s (4 steps) to 3.8 min (9 steps) on 16 vCPUs, summing to 20 min.", "r²SCAN+rVV10 single point with band energies, 3 runs (58 atoms, 64 k-points, spin-polarised): from 47 s to 52 s (both of those: bands at 32 k-points) on 16 vCPUs (AMD EPYC), summing to 2.4 min.", "Together these used 6.1 vCPU-hours."]}}